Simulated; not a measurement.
{"formula": "SnSbSe3", "space_group": "R3m", "property": "Bader charges", "method": {"name": "r²SCAN+rVV10, with Bader's analysis of the density", "program": "our DFT code", "known_error": "In our tests on over 100 crystals, our DFT code's and VASP's mean charges of an element differed by 0.01 e in the median, and by about 0.3 e at most, in perchlorates, where our DFT code's match a calculation with all the electrons."}, "notes": ["Sites are numbered by element in the order of the structure's list, and are given only where an element's atoms differ by 0.05 e or more.", "A Bader charge is not an oxidation state: in a salt it's usually smaller, and in an alloy it also counts how the atoms share the space.", "Our own script averages the atoms' charges, and gives any maximum of the density on a bond between two like atoms of a non-metal or metalloid to those atoms.", "Electrons between the atoms, as in an electride, count as an atom's unless the density has a maximum there.", "The values leave out spin–orbit coupling."], "values": {"mean_charges_e": {"Sn": 1.05, "Sb": 0.97, "Se": -0.67}, "charges_of_unlike_sites_e": {"Se1": -0.67, "Se2": -0.78, "Se3": -0.57}, "mean_basin_volumes_Å3": {"Sn": 20.5, "Sb": 22.2, "Se": 29.7}}, "structure": {"cell": {"a": 3.988, "c": 28.728}, "sites": [["Sn", "3a", 0, 0, 0], ["Sb", "3a", 0, 0, 0.2025], ["Se", "3a", 0, 0, 0.3855], ["Se", "3a", 0, 0, 0.6004], ["Se", "3a", 0, 0, 0.8142]], "relaxed_in": "r²SCAN+rVV10", "starting_structure": "a calculated one, made by putting other elements into a structure from the Materials Project or the Crystallography Open Database and relaxing it with the learned potential PET-OMat"}, "ground_state": {"method": "r²SCAN+rVV10", "program": "our DFT code", "energy_above_hull_meV_per_atom": 49, "magnetic_order": "none"}, "run_times": {"this_property": ["Our DFT code, r²SCAN+rVV10 single point with Bader charges (5 atoms, 784 k-points): 27 s on 4 vCPUs (Intel Xeon)."]}}